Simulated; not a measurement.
{"series": "On α-AlF₃(11-20), one Al atom takes one HCOO after another", "what_changes": "their number", "about": "These values are gathered from the members' own records, and the series may have further members that aren't given here. A pair of members is compared in the methods that have both. The methods disagree on it if two put it in opposite orders, each by more than any stated margin, and it's otherwise too close to tell if one is within that margin. Signs are counted likewise. A percentage is null where the mean size is within the margin. Agreement between methods doesn't show that they're right.", "quantities": [{"quantity": "the energy to take up the last ligand from its acid, in eV", "methods_and_checks": ["A model of a step in thermal atomic layer etching. Materials and reagents are varied systematically, so this pair needn't be a known or workable etch. Each value is the energy of its equation's right side less the left, so a large positive one is a very unfavourable step. What isn't in square brackets is a gas. Each gas is the one written molecule, though some would condense or form dimers, as those of Al and Ga do strongly. Plane-wave PAW DFT, with no zero-point terms. Learned potentials proposed the structures, r²SCAN+rVV10 converged them, and any other method is a single point on those. RPBE has no dispersion term, so can put a state that dispersion binds, as it does a large adsorbed molecule, far too high. This sort missed our check against the temperatures at which chlorosilanes and TiCl₄ begin to etch fluoride powders, which tests only an order. Over 17 cases, the energy of an atom's whole removal from one flat face in r²SCAN+rVV10 put 28 of 38 like pairs (74%) in the measured order, where the mark was 75% and chance gives 50%. Those cases rest on seven slabs, and no other ligand or sort of surface was tested. With two or more ligands on the atom, one search alone can miss a far lower form. "], "members": [{"member": "1", "note": "[surface] + HCOOH → [Al with 1 HCOO] + HF.", "r²SCAN+rVV10": -0.91, "HSE06-D3(BJ)": -0.85, "rev-vdW-DF2": -0.77, "RPBE": -0.34, "ωB97M-V": -0.93}, {"member": "2", "note": "[Al with 1 HCOO] + HCOOH → [Al with 2 HCOO] + HF.", "r²SCAN+rVV10": -1.1, "HSE06-D3(BJ)": -1.04, "rev-vdW-DF2": -0.95, "RPBE": -0.39, "ωB97M-V": -1.12}, {"member": "3", "note": "[Al with 2 HCOO] + HCOOH → [Al with 3 HCOO] + HF. By a learned potential, the surface with 3 HCOO on its Al atom and 3 F fewer is metastable by about 0.3 eV.", "r²SCAN+rVV10": -0.16, "HSE06-D3(BJ)": -0.13, "rev-vdW-DF2": -0.05, "RPBE": 0.4, "ωB97M-V": -0.18}], "agreement": {"margin": 0.03, "all methods but RPBE": {"on_each_member's_sign": {"agree": 3, "disagree": 0}, "on_each_pair's_order": {"agree": 3, "disagree": 0}}, "all methods": {"on_each_member's_sign": {"agree": 2, "disagree": 1}, "on_each_pair's_order": {"agree": 3, "disagree": 0}}, "HSE06-D3(BJ) against r²SCAN+rVV10": {"on_each_member's_sign": {"agree": 3, "disagree": 0}, "on_each_pair's_order": {"agree": 3, "disagree": 0}, "mean_difference": 0.05, "mean_absolute_difference_as_percent_of_the_mean_size": 6.9, "mean_absolute_difference_in_changes_between_members_as_percent_of_their_mean_size": 3.2}, "rev-vdW-DF2 against r²SCAN+rVV10": {"on_each_member's_sign": {"agree": 3, "disagree": 0}, "on_each_pair's_order": {"agree": 3, "disagree": 0}, "mean_difference": 0.133, "mean_absolute_difference_as_percent_of_the_mean_size": 18.4, "mean_absolute_difference_in_changes_between_members_as_percent_of_their_mean_size": 4.3}, "ωB97M-V against r²SCAN+rVV10": {"on_each_member's_sign": {"agree": 3, "disagree": 0}, "on_each_pair's_order": {"agree": 3, "disagree": 0}, "mean_difference": -0.02, "mean_absolute_difference_as_percent_of_the_mean_size": 2.8, "mean_absolute_difference_in_changes_between_members_as_percent_of_their_mean_size": 0.0}, "RPBE against r²SCAN+rVV10": {"on_each_member's_sign": {"agree": 2, "disagree": 1}, "on_each_pair's_order": {"agree": 3, "disagree": 0}, "mean_difference": 0.613, "mean_absolute_difference_as_percent_of_the_mean_size": 84.8, "mean_absolute_difference_in_changes_between_members_as_percent_of_their_mean_size": 16.0}}}, {"quantity": "the energy for the atom to leave with its ligands, in eV", "methods_and_checks": ["A model of a step in thermal atomic layer etching. Materials and reagents are varied systematically, so this pair needn't be a known or workable etch. Each value is the energy of its equation's right side less the left, so a large positive one is a very unfavourable step. What isn't in square brackets is a gas. Each gas is the one written molecule, though some would condense or form dimers, as those of Al and Ga do strongly. Plane-wave PAW DFT, with no zero-point terms. Learned potentials proposed the structures, r²SCAN+rVV10 converged them, and any other method is a single point on those. RPBE has no dispersion term, so can put a state that dispersion binds, as it does a large adsorbed molecule, far too high. This sort missed our check against the temperatures at which chlorosilanes and TiCl₄ begin to etch fluoride powders, which tests only an order. Over 17 cases, the energy of an atom's whole removal from one flat face in r²SCAN+rVV10 put 28 of 38 like pairs (74%) in the measured order, where the mark was 75% and chance gives 50%. Those cases rest on seven slabs, and no other ligand or sort of surface was tested. With two or more ligands on the atom, one search alone can miss a far lower form. "], "members": [{"member": "1", "note": "[Al with 1 HCOO] → [vacancy] + AlF₂(HCOO). In r²SCAN+rVV10 the vacancy can heal by 0.9 eV.", "r²SCAN+rVV10": 4.83, "HSE06-D3(BJ)": 4.41, "rev-vdW-DF2": 4.03, "RPBE": 2.4, "ωB97M-V": 4.65}, {"member": "2", "note": "[Al with 2 HCOO] → [vacancy] + AlF(HCOO)₂. In r²SCAN+rVV10 the vacancy can heal by 0.9 eV.", "r²SCAN+rVV10": 6.05, "HSE06-D3(BJ)": 5.58, "rev-vdW-DF2": 5.16, "RPBE": 3.08, "ωB97M-V": 5.89}, {"member": "3", "note": "[Al with 3 HCOO] → [vacancy] + Al(HCOO)₃. By a learned potential, the surface with 3 HCOO on its Al atom and 3 F fewer is metastable by about 0.3 eV. In r²SCAN+rVV10 the vacancy can heal by 0.9 eV.", "r²SCAN+rVV10": 6.23, "HSE06-D3(BJ)": 5.77, "rev-vdW-DF2": 5.3, "RPBE": 2.95, "ωB97M-V": 6.1}], "agreement": {"margin": 0.03, "all methods but RPBE": {"on_each_member's_sign": {"agree": 3, "disagree": 0}, "on_each_pair's_order": {"agree": 3, "disagree": 0}}, "all methods": {"on_each_member's_sign": {"agree": 3, "disagree": 0}, "on_each_pair's_order": {"agree": 2, "disagree": 1}}, "HSE06-D3(BJ) against r²SCAN+rVV10": {"on_each_member's_sign": {"agree": 3, "disagree": 0}, "on_each_pair's_order": {"agree": 3, "disagree": 0}, "mean_difference": -0.45, "mean_absolute_difference_as_percent_of_the_mean_size": 7.9, "mean_absolute_difference_in_changes_between_members_as_percent_of_their_mean_size": 3.6}, "rev-vdW-DF2 against r²SCAN+rVV10": {"on_each_member's_sign": {"agree": 3, "disagree": 0}, "on_each_pair's_order": {"agree": 3, "disagree": 0}, "mean_difference": -0.873, "mean_absolute_difference_as_percent_of_the_mean_size": 15.3, "mean_absolute_difference_in_changes_between_members_as_percent_of_their_mean_size": 9.3}, "ωB97M-V against r²SCAN+rVV10": {"on_each_member's_sign": {"agree": 3, "disagree": 0}, "on_each_pair's_order": {"agree": 3, "disagree": 0}, "mean_difference": -0.157, "mean_absolute_difference_as_percent_of_the_mean_size": 2.7, "mean_absolute_difference_in_changes_between_members_as_percent_of_their_mean_size": 3.6}, "RPBE against r²SCAN+rVV10": {"on_each_member's_sign": {"agree": 3, "disagree": 0}, "on_each_pair's_order": {"agree": 2, "disagree": 1}, "mean_difference": -2.89, "mean_absolute_difference_as_percent_of_the_mean_size": 50.7, "mean_absolute_difference_in_changes_between_members_as_percent_of_their_mean_size": 60.7}}}, {"quantity": "the energy of the whole removal from this site, in eV", "methods_and_checks": ["A model of a step in thermal atomic layer etching. Materials and reagents are varied systematically, so this pair needn't be a known or workable etch. Each value is the energy of its equation's right side less the left, so a large positive one is a very unfavourable step. What isn't in square brackets is a gas. Each gas is the one written molecule, though some would condense or form dimers, as those of Al and Ga do strongly. Plane-wave PAW DFT, with no zero-point terms. Learned potentials proposed the structures, r²SCAN+rVV10 converged them, and any other method is a single point on those. RPBE has no dispersion term, so can put a state that dispersion binds, as it does a large adsorbed molecule, far too high. This sort missed our check against the temperatures at which chlorosilanes and TiCl₄ begin to etch fluoride powders, which tests only an order. Over 17 cases, the energy of an atom's whole removal from one flat face in r²SCAN+rVV10 put 28 of 38 like pairs (74%) in the measured order, where the mark was 75% and chance gives 50%. Those cases rest on seven slabs, and no other ligand or sort of surface was tested. With two or more ligands on the atom, one search alone can miss a far lower form. "], "members": [{"member": "1", "note": "[surface] + HCOOH → [vacancy] + AlF₂(HCOO) + HF. In r²SCAN+rVV10 the vacancy can heal by 0.9 eV.", "r²SCAN+rVV10": 3.92, "HSE06-D3(BJ)": 3.56, "rev-vdW-DF2": 3.26, "RPBE": 2.06, "ωB97M-V": 3.72}, {"member": "2", "note": "[surface] + 2 HCOOH → [vacancy] + AlF(HCOO)₂ + 2 HF. In r²SCAN+rVV10 the vacancy can heal by 0.9 eV.", "r²SCAN+rVV10": 4.04, "HSE06-D3(BJ)": 3.69, "rev-vdW-DF2": 3.44, "RPBE": 2.34, "ωB97M-V": 3.84}, {"member": "3", "note": "[surface] + 3 HCOOH → [vacancy] + Al(HCOO)₃ + 3 HF. In r²SCAN+rVV10 the vacancy can heal by 0.9 eV.", "r²SCAN+rVV10": 4.07, "HSE06-D3(BJ)": 3.75, "rev-vdW-DF2": 3.54, "RPBE": 2.61, "ωB97M-V": 3.87}], "agreement": {"margin": 0.03, "all methods but RPBE": {"on_each_member's_sign": {"agree": 3, "disagree": 0}, "on_each_pair's_order": {"agree": 2, "disagree": 0, "too_close_to_tell": 1}}, "all methods": {"on_each_member's_sign": {"agree": 3, "disagree": 0}, "on_each_pair's_order": {"agree": 2, "disagree": 0, "too_close_to_tell": 1}}, "HSE06-D3(BJ) against r²SCAN+rVV10": {"on_each_member's_sign": {"agree": 3, "disagree": 0}, "on_each_pair's_order": {"agree": 2, "disagree": 0, "too_close_to_tell": 1}, "mean_difference": -0.343, "mean_absolute_difference_as_percent_of_the_mean_size": 8.6, "mean_absolute_difference_in_changes_between_members_as_percent_of_their_mean_size": 26.7}, "rev-vdW-DF2 against r²SCAN+rVV10": {"on_each_member's_sign": {"agree": 3, "disagree": 0}, "on_each_pair's_order": {"agree": 2, "disagree": 0, "too_close_to_tell": 1}, "mean_difference": -0.597, "mean_absolute_difference_as_percent_of_the_mean_size": 14.9, "mean_absolute_difference_in_changes_between_members_as_percent_of_their_mean_size": 86.7}, "ωB97M-V against r²SCAN+rVV10": {"on_each_member's_sign": {"agree": 3, "disagree": 0}, "on_each_pair's_order": {"agree": 2, "disagree": 0, "too_close_to_tell": 1}, "mean_difference": -0.2, "mean_absolute_difference_as_percent_of_the_mean_size": 5.0, "mean_absolute_difference_in_changes_between_members_as_percent_of_their_mean_size": 0.0}, "RPBE against r²SCAN+rVV10": {"on_each_member's_sign": {"agree": 3, "disagree": 0}, "on_each_pair's_order": {"agree": 2, "disagree": 0, "too_close_to_tell": 1}, "mean_difference": -1.67, "mean_absolute_difference_as_percent_of_the_mean_size": 41.7, "mean_absolute_difference_in_changes_between_members_as_percent_of_their_mean_size": 266.7}}}, {"quantity": "the energy of the whole removal from the bulk crystal, in eV", "methods_and_checks": ["A model of a step in thermal atomic layer etching. Materials and reagents are varied systematically, so this pair needn't be a known or workable etch. Each value is the energy of its equation's right side less the left, so a large positive one is a very unfavourable step. What isn't in square brackets is a gas. Each gas is the one written molecule, though some would condense or form dimers, as those of Al and Ga do strongly. Plane-wave PAW DFT, with no zero-point terms. Learned potentials proposed the structures, r²SCAN+rVV10 converged them, and any other method is a single point on those. RPBE has no dispersion term, so can put a state that dispersion binds, as it does a large adsorbed molecule, far too high. This sort missed our check against the temperatures at which chlorosilanes and TiCl₄ begin to etch fluoride powders, which tests only an order. Over 17 cases, the energy of an atom's whole removal from one flat face in r²SCAN+rVV10 put 28 of 38 like pairs (74%) in the measured order, where the mark was 75% and chance gives 50%. Those cases rest on seven slabs, and no other ligand or sort of surface was tested. With two or more ligands on the atom, one search alone can miss a far lower form. "], "members": [{"member": "1", "note": "[Al's share of the crystal] + HCOOH → AlF₂(HCOO) + HF.", "r²SCAN+rVV10": 3.08, "HSE06-D3(BJ)": 2.79, "rev-vdW-DF2": 2.57, "RPBE": 1.64, "ωB97M-V": 2.92}, {"member": "2", "note": "[Al's share of the crystal] + 2 HCOOH → AlF(HCOO)₂ + 2 HF.", "r²SCAN+rVV10": 3.2, "HSE06-D3(BJ)": 2.92, "rev-vdW-DF2": 2.75, "RPBE": 1.92, "ωB97M-V": 3.04}, {"member": "3", "note": "[Al's share of the crystal] + 3 HCOOH → Al(HCOO)₃ + 3 HF.", "r²SCAN+rVV10": 3.22, "HSE06-D3(BJ)": 2.98, "rev-vdW-DF2": 2.85, "RPBE": 2.19, "ωB97M-V": 3.07}], "agreement": {"margin": 0.03, "all methods but RPBE": {"on_each_member's_sign": {"agree": 3, "disagree": 0}, "on_each_pair's_order": {"agree": 2, "disagree": 0, "too_close_to_tell": 1}}, "all methods": {"on_each_member's_sign": {"agree": 3, "disagree": 0}, "on_each_pair's_order": {"agree": 2, "disagree": 0, "too_close_to_tell": 1}}, "HSE06-D3(BJ) against r²SCAN+rVV10": {"on_each_member's_sign": {"agree": 3, "disagree": 0}, "on_each_pair's_order": {"agree": 2, "disagree": 0, "too_close_to_tell": 1}, "mean_difference": -0.27, "mean_absolute_difference_as_percent_of_the_mean_size": 8.5, "mean_absolute_difference_in_changes_between_members_as_percent_of_their_mean_size": 35.7}, "rev-vdW-DF2 against r²SCAN+rVV10": {"on_each_member's_sign": {"agree": 3, "disagree": 0}, "on_each_pair's_order": {"agree": 2, "disagree": 0, "too_close_to_tell": 1}, "mean_difference": -0.443, "mean_absolute_difference_as_percent_of_the_mean_size": 14.0, "mean_absolute_difference_in_changes_between_members_as_percent_of_their_mean_size": 100.0}, "ωB97M-V against r²SCAN+rVV10": {"on_each_member's_sign": {"agree": 3, "disagree": 0}, "on_each_pair's_order": {"agree": 2, "disagree": 0, "too_close_to_tell": 1}, "mean_difference": -0.157, "mean_absolute_difference_as_percent_of_the_mean_size": 4.9, "mean_absolute_difference_in_changes_between_members_as_percent_of_their_mean_size": 7.1}, "RPBE against r²SCAN+rVV10": {"on_each_member's_sign": {"agree": 3, "disagree": 0}, "on_each_pair's_order": {"agree": 2, "disagree": 0, "too_close_to_tell": 1}, "mean_difference": -1.25, "mean_absolute_difference_as_percent_of_the_mean_size": 39.5, "mean_absolute_difference_in_changes_between_members_as_percent_of_their_mean_size": 292.9}}}]}